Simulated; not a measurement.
{"title": "Solution and diffusion of Cl in amorphous Ta₄N", "host": "amorphous Ta₄N", "guest": "Cl", "method": "Plane-wave PAW DFT in VASP 6.6.1, as means over periodic cells of 100 to 120 atoms that learned potentials quenched. The learned potential PET-MAD-S 1.6 mapped the guest's sites and hops. r²SCAN chose among them, and relaxed the lowest site and the highest saddle. PBEsol and RPBE are single points on those structures, scaled to their own volumes of the host, and may themselves prefer others. The searches, relaxations and vibrations used 400 eV, the k-point (¼, ¼, ¼), Gaussian smearing of 0.15 eV and, for most elements, cheaper PAW files. The final single points used 500 eV, a shifted 2×2×2 mesh and smearing of 0.1 eV, extrapolated to none, with the files N_GW_new, Cl_h, Ta_pv. Atoms were moved without spin. r²SCAN's final run was repeated from starting moments for the glass alone, and for another structure if that or a rough test of its own gained over 0.01 eV. The lower counts, and the other methods have no spin. r²SCAN favours moments, so a few μB in a cell needn't mean that the real glass is magnetic. The potential's own forces on the glass alone were subtracted from it, and we added weak springs against the glass's rearrangements, which it puts too low. Sites and tops were ranked by DFT's single points, less the potential's estimate of their further relaxation, and it also chose the steps of DFT's relaxations. The highest saddle was converged on DFT's forces, has a negative curvature along its mode, and was relaxed to both sides. The energies of the other sites and tops are r²SCAN's single points at structures that the potential relaxed, and so are too high, and can lie over the converged saddle. The chain's neighbours and jumps are all the potential's, and its sample of places is spread evenly over the potential's ranking.", "lab_check": "This sort of case hasn't been checked against measurements. For H in metallic glasses, the same calculation mostly gave barriers that were too high, by 30 to 80%, and too low a D.", "known_errors": "Six cells with H, O or F were repeated in r²SCAN in four ways: on a 3×3×3 mesh, at 600 eV with more exact PAW files, relaxed on the final settings, and in a second program (our DFT code). The activation energy of diffusion moved by at most 0.08 eV or 6%, and the solution energy by at most 0.03 eV or 14% for H, and 0.11 eV or 3% for O and F. The search can err by more. A harder map, from another seed, changed neither energy in three cells with H. In six with O or F it left the solution energy alone, and changed the activation energy by −7 to +3%, or once by −13% through a fall of the glass's own. In three with Cl it moved the solution energy by −0.9 to +0.2 eV (up to 70%), and the activation energy by −8 to +39%. Relaxing four more sites in DFT gave a lower total energy in 2 of 12 cells with O or F, by 8 and 24% of the activation energy, perhaps through falls of the glass's own. No other guest had these tests. They came before a further search, with the guest in each host atom's place, which a cell names if it had it. Between the cells of one glass, the activation energy of diffusion has a standard deviation of about 15%. The solution energy's is 0.06 eV for H in alloys and 0.2 eV in nitrides and carbides (of a typical 0.4 eV), 0.2 to 0.3 eV for N, O and F (about 10%), 0.3 to 0.4 eV for B, C and Cl (35 to 50%), and 0.2, 0.45 and 0.7 eV for He, S and Ar (about 20%). Br's is 0.7 eV, as large as its typical value. A smaller difference between two hosts may be chance.", "the_host": {"cells": "3 periodic cells with no surface, chosen from four or five for a low energy and no strong Bragg peak, though so small a cell can be partly ordered or demixed. Learned potentials quenched them from the melt (NEP89, under 1 GPa, at about 200 K/ps; PET-MAD-S 1.6 at about 300 K/ps), with springs to keep hot anions from pairing. The learned PET-MAD-S 1.6 annealed each briefly and kept whichever of 650 or more local disturbances, swaps of unlike atoms among them, lowered it, and r²SCAN relaxed it to about zero stress, in our DFT code, which also gave its density and modulus. Such a glass can still settle further, and a deposited film can be more porous, less pure or crystalline.", "atoms_in_a_cell": {"N": 20, "Ta": 80}, "density_g_cm3": 15.5, "rough_bulk_modulus_GPa": 220.0}, "definitions": "The guest is one added, neutral atom in a cell of fixed size. No atom is taken out, so a slow reaction with the film could end lower. Its solution energy is that of the lowest site found, over the glass and one atom's share of Cl₂ gas, in the same method. The activation energy of permeation is that of the highest saddle on the lowest chain of hops found that repeats without end, in whichever direction is easiest, from the same zero, and can be negative. That of diffusion is the difference of the two. Both are for a dilute guest that has found the lowest site, with no pores, surfaces or other guests, and none of the three includes vibrations. A chain restores the glass once in each period, so any easier way that leaves it changed, as by trading places with its atoms, is missed. Sites at which the potential shows that the glass has had a fall of its own aren't used. Where DFT still finds that the glass's moves at the site or the saddle lower it without the guest, that energy counts from the lower glass. The guest's own damage can hide such a fall, and none is taken out of the total energies of the chain and the other places. Vibrations are the guest's own, harmonic, with the host held, and at the saddle the two highest count. All three can be real there, since the unstable mode also moves the host. A zero-point term is to be added to its energy. D can be off by several orders of magnitude, and by most when cold. It's the chain's mean squared jump times the quantum harmonic rate from the lowest site over the highest saddle, with no tunnelling, no other sites filled and no other saddles. Its mean over the cells is geometric. A partial volume comes from the rise in pressure and the host's rough bulk modulus, and so does the estimated change at a relaxed volume, which isn't included in any value. Neighbours are at most 15% farther than the nearest atom, or 28% once each distance is divided by the sum of the two covalent radii. atoms_near gives the x, y and z from the guest, in Å, of the atoms within 3.4 Å. Charges are Bader's.", "means_over_the_cells": {"solution_energy_eV": {"r²SCAN": -0.53, "PBEsol": -0.55, "RPBE": 0.1}, "activation_energy_of_permeation_eV": {"r²SCAN": 2.47, "PBEsol": 2.15, "RPBE": 2.82}, "activation_energy_of_diffusion_eV": {"r²SCAN": 2.99, "PBEsol": 2.7, "RPBE": 2.72}, "zero-point_terms_eV": {"r²SCAN": {"solution_energy": 0.03, "activation_energy_of_permeation": 0.03, "activation_energy_of_diffusion": 0.0}}, "log10_of_D_in_m²_per_s": {"25 °C": {"r²SCAN": -57.5, "PBEsol": -52.6, "RPBE": -52.9, "spread": 5.0}, "100 °C": {"r²SCAN": -47.4, "PBEsol": -43.4, "RPBE": -43.7, "spread": 4.0}, "400 °C": {"r²SCAN": -29.3, "PBEsol": -27.1, "RPBE": -27.3, "spread": 2.2}}, "log10_of_the_ideal_gas's_pressure_in_bar_that_half_fills_the_lowest_site": {"25 °C": {"r²SCAN": -7.8, "PBEsol": -8.4, "RPBE": 13.3, "spread": 21.7}, "100 °C": {"r²SCAN": -4.4, "PBEsol": -4.9, "RPBE": 12.5, "spread": 17.3}, "400 °C": {"r²SCAN": 1.5, "PBEsol": 1.3, "RPBE": 10.9, "spread": 9.6}}}, "methods_agree_on_the_sign_of": {"solution_energy": false, "activation_energy_of_permeation": true}, "methods'_spread_as_a_%_of_the_activation_energy_of_diffusion": 10, "by_cell": {"cell 1": {"search": "On the potential, 220 starts, 100 shakes of the lower sites and 308 rough paths gave sites at 103 places over 1 Å apart, and 40 saddles. No saddles were found to join 9 of the paths that were refined, which count by their highest points. In its further search for the lowest site, 748 starts had the guest in a host atom's place, and that atom in a hole beside it.", "solution_energy_eV": {"PBEsol": -0.59, "RPBE": 0.0}, "activation_energy_of_permeation_eV": {"r²SCAN": 2.08, "PBEsol": 1.76, "RPBE": 2.47}, "activation_energy_of_diffusion_eV": {"r²SCAN": 2.59, "PBEsol": 2.36, "RPBE": 2.48}, "r²SCAN": {"lowest_site": {"neighbours_Å": "Ta 2.43, Ta 2.46, Ta 2.68, Ta 2.76, Ta 2.78", "charge_e": -0.88, "cell's_moment_μB": {"with_the_guest": 0.0, "glass_alone": 0.0}, "wavenumbers_per_cm": "139, 195, 361", "partial_volume_Å³": 15.6, "estimated_change_at_a_relaxed_volume_eV": -0.17, "host's_largest_move_Å": "N 3.06", "without_the_guest": "the glass relaxes to another state, at +0.18 eV on the searches' settings", "atoms_near": "Ta -0.47 2.14 -1.05; Ta -0.12 -2.45 -0.04; Ta -0.15 0.22 2.67; Ta -2.46 0.03 -1.25; Ta 2.18 1.73 0.13; N 0.19 -1.91 2.06; N -2.09 0.09 2.00; N 1.95 0.71 2.09; Ta -0.22 -0.12 -3.13; Ta 2.24 -1.37 1.81; N 1.82 -0.32 -2.77; Ta -1.76 2.39 1.62"}, "highest_saddle": {"neighbours_Å": "Ta 2.26, Ta 2.26, Ta 2.40, Ta 2.44", "charge_e": -1.04, "cell's_moment_μB": {"with_the_guest": 0.0, "glass_alone": 0.0}, "wavenumbers_per_cm": "163i, 309, 523", "partial_volume_Å³": 16.7, "estimated_change_at_a_relaxed_volume_eV": -0.19, "host's_largest_move_Å": "Ta 0.53", "without_the_guest": "the glass relaxes back", "atoms_near": "Ta -0.22 -1.81 -1.34; Ta 0.10 1.69 1.50; Ta 1.41 -1.10 1.60; Ta -0.07 1.58 -1.86; Ta -1.60 -0.37 2.42; N -0.14 -0.37 -2.93; N -0.79 2.84 -0.31; Ta 2.65 1.30 -0.56; Ta -2.89 -1.07 -0.10; Ta -0.83 -3.00 1.17"}, "total_energies_over_the_lowest_site's_on_the_searches'_settings_eV": {"an_even_sample_of_the_places": [["7 Ta", 1.44], ["6 Ta", 2.11], ["1 N, 6 Ta", 2.14], ["6 Ta", 2.03], ["5 Ta", 3.27], ["6 Ta", 3.28], ["6 Ta", 3.26], ["6 Ta", 3.39], ["5 Ta", 4.89], ["2 N, 6 Ta", 4.74]], "one_period_of_the_chain": [{"from": "5 Ta", "site_eV": 1.96, "jump_Å": 3.2, "through": "4 Ta", "converged_saddle_eV": 2.61}, {"from": "5 Ta", "site_eV": 2.12, "jump_Å": 1.8, "through": "4 Ta", "top_eV": 1.95}, {"from": "1 N, 5 Ta", "site_eV": 0.88, "jump_Å": 2.8, "through": "4 Ta", "top_eV": 2.04}, {"from": "1 N, 7 Ta", "site_eV": 1.31, "jump_Å": 3.1, "through": "6 Ta", "rough_path's_top_eV": 2.12}, {"from": "2 N, 5 Ta", "site_eV": 1.43, "jump_Å": 1.5, "through": "2 N, 9 Ta", "rough_path's_top_eV": 1.31}, {"from": "1 N, 7 Ta", "site_eV": 0.9, "jump_Å": 1.3, "through": "3 N, 7 Ta", "rough_path's_top_eV": 2.2}, {"from": "2 N, 6 Ta", "site_eV": 1.49, "jump_Å": 2.0, "through": "1 N, 6 Ta", "top_eV": 2.59}, {"from": "1 N, 6 Ta", "site_eV": 2.57, "jump_Å": 0.2, "through": "1 N, 6 Ta", "converged_saddle_eV": 2.19}, {"from": "1 N, 6 Ta", "site_eV": 2.36, "jump_Å": 1.0, "through": "1 N, 5 Ta", "top_eV": 2.54}, {"from": "2 N, 4 Ta", "site_eV": 2.49, "jump_Å": 2.1, "through": "4 Ta", "rough_path's_top_eV": 2.7}, {"from": "7 Ta", "site_eV": 1.54, "jump_Å": 1.1, "through": "8 Ta", "top_eV": 1.6}, {"from": "1 N, 7 Ta", "site_eV": 1.11, "jump_Å": 3.0, "through": "5 Ta", "top_eV": 1.83}, {"from": "6 Ta", "site_eV": 1.11, "jump_Å": 1.6, "through": "6 Ta", "top_eV": 2.01}]}}}, "cell 2": {"search": "On the potential, 220 starts, 100 shakes of the lower sites and 624 rough paths gave sites at 96 places over 1 Å apart, and 49 saddles. No saddles were found to join 13 of the paths that were refined, which count by their highest points. In its further search for the lowest site, 758 starts had the guest in a host atom's place, and that atom in a hole beside it.", "solution_energy_eV": {"r²SCAN": -0.7, "PBEsol": -0.7, "RPBE": -0.03}, "activation_energy_of_permeation_eV": {"r²SCAN": 3.03, "PBEsol": 2.72, "RPBE": 3.39}, "activation_energy_of_diffusion_eV": {"r²SCAN": 3.72, "PBEsol": 3.42, "RPBE": 3.42}, "r²SCAN": {"lowest_site": {"neighbours_Å": "Ta 2.42, Ta 2.48, Ta 2.48, Ta 2.49, Ta 2.63, N 2.70, Ta 2.74", "charge_e": -0.97, "cell's_moment_μB": {"with_the_guest": 0.0, "glass_alone": 0.0}, "wavenumbers_per_cm": "232, 281, 360", "partial_volume_Å³": 13.2, "estimated_change_at_a_relaxed_volume_eV": -0.13, "host's_largest_move_Å": "N 2.95", "without_the_guest": "the glass relaxes to another state, at +0.31 eV on the searches' settings", "atoms_near": "Ta -0.99 1.69 -1.42; Ta 1.11 2.16 0.49; Ta -0.51 -2.35 0.63; Ta -1.20 0.68 2.08; Ta -2.39 -0.75 -0.80; N 2.31 -0.47 -1.33; Ta 0.68 -1.44 -2.22; N 1.37 -1.89 1.53; N -1.40 -1.52 2.60; Ta 1.89 1.44 -2.34"}, "highest_saddle": {"neighbours_Å": "Ta 2.30, Ta 2.30, Ta 2.41, Ta 2.51, Ta 2.79, Ta 2.80", "charge_e": -1.07, "cell's_moment_μB": {"with_the_guest": 0.0, "glass_alone": 0.0}, "wavenumbers_per_cm": "131, 275, 476", "partial_volume_Å³": 18.8, "estimated_change_at_a_relaxed_volume_eV": -0.23, "host's_largest_move_Å": "Ta 0.84", "without_the_guest": "the glass relaxes back", "atoms_near": "Ta 2.23 -0.03 -0.54; Ta -1.82 -1.09 0.89; Ta -0.90 0.51 -2.17; Ta 0.57 2.09 1.25; Ta 1.20 -0.49 2.47; Ta 0.79 -2.67 0.27; N -0.23 -2.01 2.08; N 2.32 2.07 -0.02; Ta -1.87 2.66 -0.13; Ta 1.21 2.64 -1.74"}, "total_energies_over_the_lowest_site's_on_the_searches'_settings_eV": {"an_even_sample_of_the_places": [["1 N, 5 Ta", 0.79], ["7 Ta", 1.55], ["7 Ta", 2.05], ["1 N, 6 Ta", 2.41], ["1 N, 5 Ta", 2.77], ["6 Ta", 3.35], ["6 Ta", 3.26], ["1 N, 5 Ta", 3.62], ["5 Ta", 4.12], ["1 N, 5 Ta", 4.53]], "one_period_of_the_chain": [{"from": "7 Ta", "site_eV": 2.05, "jump_Å": 3.5, "through": "5 Ta", "converged_saddle_eV": 3.51}, {"from": "1 N, 8 Ta", "site_eV": 1.5, "jump_Å": 2.7, "through": "6 Ta", "rough_path's_top_eV": 3.71}, {"from": "6 Ta", "site_eV": 0.78, "jump_Å": 1.8, "through": "8 Ta", "rough_path's_top_eV": 1.02}, {"from": "9 Ta", "site_eV": 0.28, "jump_Å": 0.6, "saddle": "none on the potential"}, {"from": "9 Ta", "site_eV": 0.44, "jump_Å": 0.3, "through": "8 Ta", "top_eV": 1.02}, {"from": "8 Ta", "site_eV": 0.51, "jump_Å": 2.4, "saddle": "none on the potential"}, {"from": "1 N, 6 Ta", "site_eV": 3.04, "jump_Å": 1.0, "through": "5 Ta", "top_eV": 3.68}, {"from": "6 Ta", "site_eV": 2.7, "jump_Å": 0.1, "through": "6 Ta", "top_eV": 3.09}, {"from": "6 Ta", "site_eV": 2.3, "jump_Å": 0.1, "saddle": "none on the potential"}, {"from": "6 Ta", "site_eV": 2.41, "jump_Å": 1.3, "through": "6 Ta", "top_eV": 2.46}, {"from": "1 N, 6 Ta", "site_eV": 2.03, "jump_Å": 1.6, "through": "7 Ta", "top_eV": 1.84}, {"from": "7 Ta", "site_eV": 1.02, "jump_Å": 0.1, "through": "6 Ta", "top_eV": 3.51}, {"from": "7 Ta", "site_eV": 2.01, "jump_Å": 2.3, "through": "5 Ta", "top_eV": 3.13}, {"from": "7 Ta", "site_eV": 2.83, "jump_Å": 2.7, "through": "6 Ta", "top_eV": 3.31}, {"from": "2 N, 7 Ta", "site_eV": 0.7, "jump_Å": 1.4, "through": "1 N, 6 Ta", "rough_path's_top_eV": 2.54}, {"from": "1 N, 6 Ta", "site_eV": 1.17, "jump_Å": 1.4, "through": "1 N, 5 Ta", "top_eV": 3.4}, {"from": "5 Ta", "site_eV": 3.11, "jump_Å": 1.8, "through": "5 Ta", "top_eV": 3.11}, {"from": "6 Ta", "site_eV": 2.02, "jump_Å": 1.2, "through": "6 Ta", "top_eV": 2.18}, {"from": "7 Ta", "site_eV": 2.14, "jump_Å": 0.2, "through": "7 Ta", "top_eV": 2.11}, {"from": "7 Ta", "site_eV": 1.8, "jump_Å": 2.3, "through": "1 N, 6 Ta", "top_eV": 2.41}, {"from": "5 Ta", "site_eV": 2.39, "jump_Å": 1.9, "through": "7 Ta", "top_eV": 2.81}]}}}, "cell 3": {"search": "On the potential, 220 starts, 100 shakes of the lower sites and 401 rough paths gave sites at 107 places over 1 Å apart, and 42 saddles. No saddles were found to join 8 of the paths that were refined, which count by their highest points. In its further search for the lowest site, 775 starts had the guest in a host atom's place, and that atom in a hole beside it.", "solution_energy_eV": {"r²SCAN": -0.38, "PBEsol": -0.34, "RPBE": 0.33}, "activation_energy_of_permeation_eV": {"r²SCAN": 2.29, "PBEsol": 1.98, "RPBE": 2.59}, "activation_energy_of_diffusion_eV": {"r²SCAN": 2.67, "PBEsol": 2.32, "RPBE": 2.26}, "r²SCAN": {"lowest_site": {"neighbours_Å": "Ta 2.47, Ta 2.54, Ta 2.64, Ta 2.64, Ta 2.70", "charge_e": -0.87, "cell's_moment_μB": {"with_the_guest": 0.0, "glass_alone": 0.0}, "wavenumbers_per_cm": "179, 222, 310", "partial_volume_Å³": 12.2, "estimated_change_at_a_relaxed_volume_eV": -0.11, "host's_largest_move_Å": "Ta 1.74", "without_the_guest": "the glass relaxes to another state, at +0.20 eV on the searches' settings", "atoms_near": "Ta -0.31 -0.68 2.35; Ta -0.15 -1.15 -2.26; Ta 2.42 -1.02 0.25; Ta 1.34 1.35 1.83; Ta -1.50 2.09 -0.82; N -0.14 2.78 0.86; N 2.07 -0.91 -2.03; N -1.82 0.30 -2.42; N 2.11 -0.75 2.33; Ta -3.04 -0.41 1.28"}, "highest_saddle": {"neighbours_Å": "Ta 2.47, Ta 2.47, Ta 2.49, Ta 2.51, Ta 2.62, Ta 2.98", "charge_e": -0.98, "cell's_moment_μB": {"with_the_guest": 0.0, "glass_alone": 0.0}, "wavenumbers_per_cm": "87, 248, 314", "partial_volume_Å³": 19.8, "estimated_change_at_a_relaxed_volume_eV": -0.25, "host's_largest_move_Å": "Ta 1.59", "without_the_guest": "the glass relaxes back", "atoms_near": "Ta -1.24 0.26 2.12; Ta 0.72 0.66 -2.27; Ta -0.56 -2.25 -0.91; Ta 1.40 2.02 0.53; Ta -2.34 0.12 -1.19; N 0.89 1.13 2.47; Ta 2.89 -0.41 -0.62; Ta -1.79 2.61 0.42; Ta 2.52 -0.25 2.18"}, "total_energies_over_the_lowest_site's_on_the_searches'_settings_eV": {"an_even_sample_of_the_places": [["5 Ta", 1.29], ["2 N, 6 Ta", 1.55], ["7 Ta", 2.06], ["1 N, 5 Ta", 1.97], ["1 N, 7 Ta", 2.3], ["7 Ta", 2.42], ["6 Ta", 2.9], ["6 Ta", 3.08], ["5 Ta", 3.52], ["5 Ta", 3.66]], "one_period_of_the_chain": [{"from": "6 Ta", "site_eV": 1.69, "jump_Å": 3.1, "through": "6 Ta", "converged_saddle_eV": 2.6}, {"from": "6 Ta", "site_eV": 1.39, "jump_Å": 0.8, "through": "6 Ta", "top_eV": 1.56}, {"from": "6 Ta", "site_eV": 1.01, "jump_Å": 1.9, "through": "4 Ta", "rough_path's_top_eV": 1.69}, {"from": "6 Ta", "site_eV": 1.8, "jump_Å": 0.3, "through": "6 Ta", "top_eV": 1.9}, {"from": "6 Ta", "site_eV": 1.88, "jump_Å": 1.6, "through": "6 Ta", "top_eV": 2.49}, {"from": "7 Ta", "site_eV": 2.06, "jump_Å": 1.9, "through": "5 Ta", "top_eV": 2.51}, {"from": "6 Ta", "site_eV": 2.21, "jump_Å": 1.4, "through": "7 Ta", "top_eV": 2.52}, {"from": "4 Ta", "site_eV": 2.29, "jump_Å": 1.3, "through": "4 Ta", "top_eV": 2.65}, {"from": "5 Ta", "site_eV": 2.19, "jump_Å": 1.4, "through": "1 N, 4 Ta", "top_eV": 2.26}, {"from": "2 N, 5 Ta", "site_eV": 1.84, "jump_Å": 0.6, "through": "2 N, 5 Ta", "top_eV": 1.98}, {"from": "1 N, 6 Ta", "site_eV": 1.65, "jump_Å": 2.0, "through": "1 N, 7 Ta", "rough_path's_top_eV": 1.87}, {"from": "1 N, 5 Ta", "site_eV": 0.52, "jump_Å": 0.1, "through": "1 N, 5 Ta", "top_eV": 0.89}, {"from": "5 Ta", "site_eV": 0.34, "jump_Å": 1.7, "through": "7 Ta", "top_eV": 0.92}, {"from": "6 Ta", "site_eV": 0.78, "jump_Å": 2.7, "through": "1 N, 6 Ta", "rough_path's_top_eV": 1.27}, {"from": "1 N, 8 Ta", "site_eV": 0.9, "jump_Å": 0.3, "through": "2 N, 8 Ta", "top_eV": 0.93}, {"from": "2 N, 7 Ta", "site_eV": 0.89, "jump_Å": 3.6, "through": "5 Ta", "rough_path's_top_eV": 2.14}, {"from": "6 Ta", "site_eV": 1.74, "jump_Å": 1.6, "through": "6 Ta", "top_eV": 2.18}, {"from": "5 Ta", "site_eV": 2.2, "jump_Å": 0.9, "through": "6 Ta", "top_eV": 2.16}]}}}}, "doubts": ["Some of these results are doubtful; see the notes after them."], "notes_on_the_results": {"doubts": ["In cell 1, at the lowest site one of the host's N atoms has moved 3.1 Å, to another place. The search can miss lower sites of that sort, and the way to this one wasn't calculated.", "In cell 2, at the lowest site one of the host's N atoms has moved 3.0 Å, to another place. The search can miss lower sites of that sort, and the way to this one wasn't calculated.", "In cell 3, at the lowest site one of the host's Ta atoms has moved 1.7 Å, to another place. The search can miss lower sites of that sort, and the way to this one wasn't calculated."]}, "run_times": ["r²SCAN relaxation of the glass alone, in VASP, 3 runs (100 atoms): 364 to 427 s each on 16 vCPUs (AMD EPYC).", "a map of the guest's sites and hops on the learned potential PET-MAD-S 1.6, 3 runs (101 atoms): 3,010 to 5,454 s each on 32 vCPUs (AMD EPYC, Intel Xeon).", "r²SCAN single points, relaxations and vibrations at the guest's sites, in VASP, 6 runs (101 atoms): 319 to 2,506 s each on 32 vCPUs (AMD EPYC, Intel Xeon).", "final r²SCAN single point without spin, in VASP, 11 runs (100 to 101 atoms): 727 to 1,589 s each on 32 vCPUs (AMD EPYC, Intel Xeon).", "final r²SCAN single point with spin, in VASP, 3 runs (100 atoms): 2,151 to 3,252 s each on 32 vCPUs (AMD EPYC, Intel Xeon).", "r²SCAN single points with and without spin, in VASP, 8 runs (101 atoms): 433 to 670 s each on 16 vCPUs (AMD EPYC, Intel Xeon).", "final PBEsol single point without spin, in VASP, 11 runs (100 to 101 atoms): 400 to 581 s each on 32 vCPUs (AMD EPYC, Intel Xeon).", "final RPBE single point without spin, in VASP, 11 runs (100 to 101 atoms): 399 to 793 s each on 32 vCPUs (AMD EPYC, Intel Xeon).", "r²SCAN relaxation of the glass with its guest taken out, in VASP, 11 runs (100 atoms): 438 to 1,472 s each on 16 vCPUs (AMD EPYC, Intel Xeon).", "r²SCAN single points, saddles and vibrations along the guest's chains of hops, in VASP, 3 runs (101 atoms): 6,324 to 17,317 s each on 32 vCPUs (AMD EPYC).", "the guest in the host's atoms' places, on the learned potential PET-MAD-S 1.6, 3 runs (101 atoms): 848 to 932 s each on 32 vCPUs (AMD EPYC, Intel Xeon).", "r²SCAN single points of the guest's gas or crystal, in VASP (2 atoms): 239 s on 16 vCPUs (AMD EPYC).", "PBEsol single points of the guest's gas or crystal, in VASP (2 atoms): 205 s on 16 vCPUs (AMD EPYC).", "RPBE single points of the guest's gas or crystal, in VASP (2 atoms): 205 s on 16 vCPUs (AMD EPYC)."]}